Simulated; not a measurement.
{"film": "borophosphosilicate glass with three B and two P to 14 Si", "guest": "Zr", "method": "Plane-wave PAW DFT in our DFT code, at Γ, in fixed periodic cells with one added atom of the guest. Many starts were proposed by a learned potential, and r²SCAN found every structure here, with a cutoff of 330 eV, coarse grids and a held total spin. Energies are single points at those structures, with a free spin and the program's search for lower electronic states, in r²SCAN, r²SCAN+rVV10 and PBEsol at 570 eV, and in HSE06 and DD-PBE0 at 510 eV. (The cutoffs are smooth, and the program's warnings quote their upper ends, 10% higher.) Another method may prefer another site, spin or path than r²SCAN's. DD-PBE0 is PBE0 with 1/ε∞ of exact exchange, here 0.46. A full shell with a wide gap was tested for a magnetic state only in r²SCAN. There is no spin–orbit coupling, and no thermal or zero-point term. A cell's highest filled and lowest empty Kohn–Sham levels are given where they lie at the guest, shifted for its images, which can put them outside the gap.", "cells": "The film is modelled by 5 periodic cells, with no surface, which were chosen from 12 for a low energy and a wide gap. Each was built from chosen groups, with no dangling bond, by Wooten, Winer and Weaire's bond switching on our own rough springs, at a chosen 2.18 g/cm³, so its chemistry is assumed, and a deposited film has more defects. The learned potential PET-MAD-S 1.6 then relaxed each, with or without a brief anneal, and kept whichever of 40 or more local disturbances lowered it, and r²SCAN+rVV10 relaxed it to zero stress. This record uses 2 of them.", "check_against_measurements": "We found no measured energy of solution or charge level to check these against. Ten ions' bonds in silica, two silicate glasses and As₂Se₃ were a mean of 3.7% from those in X-ray absorption, and mostly too long, which missed our mark of 3%. The measured ions have compensating charges nearby, which these lack, and six are in a glass of another composition.", "known_errors": "Cells scatter by a median 0.14 eV, and in 10 trials another seed's first search moved the stablest energy by a mean of 0.15 eV (each about 6% of a typical one), and at worst by 0.65 eV. In cells four times as large, 9 energies at charge +1 moved by a mean of 0.02 eV (about 1%), 16 at +2 by 0.10 eV (2%), and 10 at higher charges by 0.25 eV (5%), and at worst by 0.53 eV. About a tenth of charged sites have a potential that is centred away from the guest, and can be further off. VASP's r²SCAN, at the same structures, differed from 21 energies of solution by a mean of 0.04 eV (1.5%). A search twice as hard found a site over 0.1 eV lower for 16 of 81 charges, and ended that much higher for 3. Real films have rarer and deeper sites, and other defects, than a few small cells do, and their density may differ.", "film_alone": {"atoms_in_a_cell": {"Si": 28, "B": 6, "P": 4, "O": 75}, "density_g_per_cm3": 2.26, "r²SCAN_permittivity_at_Γ_as_a_median_of_three_cells": {"static": 3.95, "optical": 2.19}, "gap_at_Γ_eV": {"r²SCAN": 5.89, "r²SCAN+rVV10": 5.76, "PBEsol": 5.25, "HSE06": 7.01, "DD-PBE0": 9.91}}, "definitions": "An energy of solution is that of moving one atom from its own crystal (hcp Zr, relaxed in each semilocal method on a dense mesh), or from the vacuum, to the lowest site found in a cell. Any electrons go to or from the middle of that method's gap. A real contact sets another Fermi level, and each eV higher adds the charge × 1 eV, so a negative energy needn't mean that the metal dissolves. A charge is the whole cell's, and needn't be the guest's oxidation state. Its images are corrected by Kumagai and Oba's scheme. Charges from 0 to +3 were tried. A learned potential relaxed over 100 starts in a cell, in its voids and its bonds, and at each charge r²SCAN relaxed the lowest few and some others. The guest replaces no atom, so a slow reaction with the film could end lower. A charge has values only if r²SCAN leaves no loose electron, hole or spin in the film in at least half of the cells, though the film's own bonds may take up or give a pair of electrons. A level under 0 or over the gap lies in a band. Two of the film's atoms count as bonded up to 0.33 Å over their covalent radii's sum, unless both are Si, Ge, B or P and they share two or more N, O or C neighbours. A bond is listed as broken or made only if their distance also changes by over 0.5 Å, and a metal's contacts with metals, Si or Ge aren't listed.", "stablest_charge_at_mid-gap": {"r²SCAN": "+1", "r²SCAN+rVV10": "+1", "PBEsol": "+1", "HSE06": "+1", "DD-PBE0": "+1"}, "its_mean_energy_of_solution_eV": {"from_its_crystal": {"r²SCAN": -1.65, "r²SCAN+rVV10": -1.82, "PBEsol": -1.19}, "from_the_free_atom": {"r²SCAN": -7.32, "r²SCAN+rVV10": -7.78, "PBEsol": -7.98, "HSE06": -7.37, "DD-PBE0": -7.53}}, "references'_moments_μB": {"the_free_atom": 4.0}, "mean_charge_levels_over_the_valence_edge_eV": {"r²SCAN": {"+3/+2": -0.1, "+2/+1": 1.96, "+1/0": 3.14}, "r²SCAN+rVV10": {"+3/+2": -0.13, "+2/+1": 1.97, "+1/0": 3.15}, "PBEsol": {"+3/+2": -0.61, "+2/+1": 1.96, "+1/0": 3.03}, "HSE06": {"+3/+2": 0.88, "+2/+1": 2.86, "+1/0": 4.05}, "DD-PBE0": {"+3/+2": 2.84, "+2/+1": 4.67, "+1/0": 5.83}}, "methods_agree_on": {"the_stablest_charge": true, "the_sign_from_its_crystal": true, "the_sign_from_the_free_atom": true}, "by_charge": {"0": {"mean_from_its_crystal_eV": {"r²SCAN": -1.46, "r²SCAN+rVV10": -1.56, "PBEsol": -0.79}, "mean_from_the_free_atom_eV": {"r²SCAN": -7.13, "r²SCAN+rVV10": -7.51, "PBEsol": -7.58, "HSE06": -6.82, "DD-PBE0": -6.65}, "r²SCAN_lowest_sites": {"cell 1": {"from_its_crystal_eV": -1.39, "film's_bonds_changed": {"broken": {"P–O": 3}}, "neighbours_Å": "O 1.94, O 1.96, O 1.96, O 2.02, O 2.68", "guest's_Bader_charge_e": 2.64, "cell's_moment_μB": 2.0, "guest's_Hirshfeld_moment_μB": 0.11, "highest_filled_level": {"over_the_film's_valence_edge_eV": 2.62, "share_on_the_guest": 0.01}, "lowest_empty_level": {"over_the_film's_valence_edge_eV": 4.38, "share_on_the_guest": 0.13}, "atoms_within_3.6_Å_of_the_guest_xyz": "O -1.94 0.07 0.13; O 0.74 0.27 -1.80; O 0.18 1.76 0.85; O 0.91 -1.49 1.02; O -0.60 -2.35 -1.14; P 0.49 -1.23 2.57; Si 1.39 2.29 1.74; O 2.62 1.27 1.43; Si -3.07 0.58 1.14; Si 0.37 -0.07 -3.31; B -0.94 -2.39 -2.50"}, "cell 2": {"from_its_crystal_eV": -1.53, "film's_bonds_changed": {"broken": {"P–O": 3}}, "neighbours_Å": "O 1.93, O 1.98, O 1.99, O 2.03, O 2.35", "guest's_Bader_charge_e": 2.69, "cell's_moment_μB": 2.0, "guest's_Hirshfeld_moment_μB": 0.09, "highest_filled_level": {"over_the_film's_valence_edge_eV": 2.74, "share_on_the_guest": 0.02}, "lowest_empty_level": {"over_the_film's_valence_edge_eV": 4.69, "share_on_the_guest": 0.07}, "atoms_within_3.6_Å_of_the_guest_xyz": "O 1.53 -0.80 -0.88; O -1.33 0.64 -1.33; O 1.10 1.63 0.29; O -0.25 -0.45 1.96; O -0.77 -2.19 -0.34; P 1.16 -0.76 2.68; Si -2.39 -0.13 -2.23; Si 2.65 1.96 0.46; Si 2.15 -2.01 -1.66; P -0.31 -3.41 -1.06"}}}, "+1": {"mean_from_its_crystal_eV": {"r²SCAN": -1.65, "r²SCAN+rVV10": -1.82, "PBEsol": -1.19}, "mean_from_the_free_atom_eV": {"r²SCAN": -7.32, "r²SCAN+rVV10": -7.78, "PBEsol": -7.98, "HSE06": -7.37, "DD-PBE0": -7.53}, "r²SCAN_lowest_sites": {"cell 1": {"from_its_crystal_eV": -1.76, "charge_correction_in_that_eV": 0.44, "film's_bonds_changed": {"broken": {"P–O": 3}, "made": {"P–O": 1}}, "neighbours_Å": "O 1.93, O 1.96, O 1.97, O 2.06, O 2.67", "guest's_Bader_charge_e": 2.68, "cell's_moment_μB": 1.0, "guest's_Hirshfeld_moment_μB": 0.04, "highest_filled_level": {"over_the_film's_valence_edge_eV": 1.75, "share_on_the_guest": 0.03}, "lowest_empty_level": {"over_the_film's_valence_edge_eV": 3.75, "share_on_the_guest": 0.11}, "atoms_within_3.6_Å_of_the_guest_xyz": "O -1.92 0.16 0.03; O 0.11 1.74 0.89; O 0.74 0.29 -1.80; O 0.68 -1.35 1.40; O -0.62 -2.26 -1.29; O 2.58 1.38 1.25; Si 1.36 2.39 1.63; Si -3.15 0.73 0.91; Si 0.35 0.09 -3.35; P 0.63 -1.87 2.90"}, "cell 2": {"from_its_crystal_eV": -1.55, "charge_correction_in_that_eV": 0.48, "film's_bonds_changed": {"broken": {"P–O": 3}, "made": {"P–O": 1}}, "neighbours_Å": "O 1.95, O 1.97, O 1.97, O 2.02, O 2.54", "guest's_Bader_charge_e": 2.72, "cell's_moment_μB": 1.0, "guest's_Hirshfeld_moment_μB": 0.04, "highest_filled_level": {"over_the_film's_valence_edge_eV": 1.49, "share_on_the_guest": 0.03}, "lowest_empty_level": {"over_the_film's_valence_edge_eV": 3.46, "share_on_the_guest": 0.09}, "atoms_within_3.6_Å_of_the_guest_xyz": "O -0.65 -1.84 -0.09; O -1.44 0.54 -1.23; O 1.30 0.78 -1.26; O -0.27 1.26 1.56; O 1.69 -1.19 1.48; Si 1.99 2.22 -1.23; O 0.97 3.12 -0.27; Si -1.84 1.22 -2.62; Si -1.73 -3.00 -0.30; P -0.15 2.49 2.53; O -1.83 -1.50 2.68"}}}, "+2": {"mean_from_its_crystal_eV": {"r²SCAN": -0.67, "r²SCAN+rVV10": -0.91, "PBEsol": -0.52}, "mean_from_the_free_atom_eV": {"r²SCAN": -6.34, "r²SCAN+rVV10": -6.87, "PBEsol": -7.31, "HSE06": -6.72, "DD-PBE0": -7.24}, "r²SCAN_lowest_sites": {"cell 1": {"from_its_crystal_eV": -0.43, "charge_correction_in_that_eV": 1.74, "film's_bonds_changed": {"broken": {"P–O": 1}}, "neighbours_Å": "O 1.90, O 1.98, O 2.18, O 2.27, O 2.33, O 2.46, O 2.86", "guest's_Bader_charge_e": 2.69, "cell's_moment_μB": 0, "lowest_empty_level": {"over_the_film's_valence_edge_eV": 2.43, "share_on_the_guest": 0.68}, "atoms_within_3.6_Å_of_the_guest_xyz": "O 1.49 -0.28 1.15; O -0.64 -1.86 0.18; O -0.68 2.04 0.37; O -1.20 -0.24 1.90; O -0.01 0.61 -2.25; O 1.66 -0.77 -1.65; B 1.36 0.30 -2.47; O 2.25 1.77 -0.09; P -1.31 -2.03 1.65; B -2.38 0.49 1.69; Si 2.55 0.93 1.30; O -2.97 0.19 0.48; O -0.08 -2.40 2.57; Si -1.13 0.10 -3.41"}, "cell 2": {"from_its_crystal_eV": -0.91, "charge_correction_in_that_eV": 1.67, "film's_bonds_changed": {"broken": {"Si–O": 1, "P–O": 2}, "made": {"Si–O": 1, "P–O": 1}}, "neighbours_Å": "O 1.92, O 1.96, O 2.02, O 2.17, O 2.44, O 2.65", "guest's_Bader_charge_e": 2.69, "cell's_moment_μB": 0, "lowest_empty_level": {"over_the_film's_valence_edge_eV": 2.96, "share_on_the_guest": 0.65}, "atoms_within_3.6_Å_of_the_guest_xyz": "O -1.88 0.41 0.05; O 0.84 0.60 1.66; O -0.58 -1.68 0.95; O -0.20 0.27 -2.15; O 1.73 -1.63 -0.52; O 1.25 2.28 -0.54; Si -2.95 -0.74 -0.34; O -2.21 -1.92 -1.23; P -0.25 -2.18 2.43; Si 2.32 1.02 2.16; P -0.26 1.51 -2.98; Si 1.88 -2.80 0.70; O 1.36 -2.37 2.18; Si 0.08 3.38 -0.91; O -0.86 3.41 0.37; O -0.76 2.72 -2.15"}}}, "+3": {"mean_from_its_crystal_eV": {"r²SCAN": 2.37, "r²SCAN+rVV10": 2.1, "PBEsol": 2.71}, "mean_from_the_free_atom_eV": {"r²SCAN": -3.29, "r²SCAN+rVV10": -3.85, "PBEsol": -4.07, "HSE06": -4.09, "DD-PBE0": -5.13}, "r²SCAN_lowest_sites": {"cell 1": {"from_its_crystal_eV": 1.92, "charge_correction_in_that_eV": 3.55, "film's_bonds_changed": {"broken": {"Si–O": 1}, "made": {"Si–O": 1}}, "neighbours_Å": "O 2.02, O 2.27, O 2.29, O 2.31, O 2.32, O 2.37", "guest's_Bader_charge_e": 2.27, "cell's_moment_μB": 1.0, "guest's_Hirshfeld_moment_μB": 0.82, "highest_filled_level": {"over_the_film's_valence_edge_eV": 0.77, "share_on_the_guest": 0.74}, "lowest_empty_level": {"over_the_film's_valence_edge_eV": 2.04, "share_on_the_guest": 0.67}, "atoms_within_3.6_Å_of_the_guest_xyz": "O -1.44 1.34 -0.44; O -0.25 -1.50 1.68; O -0.38 -1.97 -1.10; O 1.87 0.77 1.11; O 1.03 0.46 -2.03; O 1.83 -1.51 -0.07; Si 1.20 -2.41 -1.32; Si 2.80 -0.63 0.96; O -2.67 -1.64 0.18; O 0.80 3.02 0.34; Si -2.06 -2.00 -1.28; O -2.28 -0.78 -2.31; Si 2.10 2.45 1.12; P -1.93 2.52 -1.28; P 1.97 -0.23 -2.97"}, "cell 2": {"from_its_crystal_eV": 2.83, "charge_correction_in_that_eV": 3.79, "film's_bonds_changed": "none", "neighbours_Å": "O 2.09, O 2.12, O 2.18, O 2.49, O 2.49", "guest's_Bader_charge_e": 2.27, "cell's_moment_μB": 1.0, "guest's_Hirshfeld_moment_μB": 0.84, "highest_filled_level": {"over_the_film's_valence_edge_eV": -0.61, "share_on_the_guest": 0.76}, "lowest_empty_level": {"over_the_film's_valence_edge_eV": 0.85, "share_on_the_guest": 0.73}, "atoms_within_3.6_Å_of_the_guest_xyz": "O 0.22 1.90 -0.84; O -0.11 -0.77 -1.97; O -1.96 -0.83 0.46; O 1.03 -1.13 1.96; O -0.41 0.82 2.32; Si -0.02 -0.57 3.15; Si -3.22 0.35 0.60; O 1.86 1.21 -2.46; P 0.91 2.38 -2.13; O -1.06 -3.23 0.00; Si -2.45 -2.43 0.10; O -2.69 1.55 1.51; P 0.45 -1.58 -3.15; Si -1.52 2.08 2.51"}}}}, "run_times": ["the guest's starting places, by geometry alone, 2 runs: 14 to 20 s each on 4 vCPUs (AMD EPYC 9755).", "relaxations with a learned potential, and not DFT, 16 runs (114 atoms): 5 to 31 s each on one shared H100.", "relaxations at each charge, in r²SCAN at the searches' cutoff, in our DFT code, 2 runs (114 atoms): 219 to 243 s each on one H100.", "single points in r²SCAN, then r²SCAN+rVV10, then PBEsol, with the search for lower states, in our DFT code, 10 runs (113 to 114 atoms): 68 to 715 s each on 8 vCPUs (AMD EPYC, AMD EPYC 9755, Intel Xeon).", "single points in HSE06, then DD-PBE0, with the search for lower states, in our DFT code, 2 runs (113 atoms): 15 to 17 s each on one H200.", "single points in HSE06, then DD-PBE0, with the search for lower states, in our DFT code, 8 runs (114 atoms): 24 to 69 s each on one H100.", "relaxations of the film with the guest taken out, in r²SCAN at the searches' cutoff, in our DFT code, 2 runs (113 atoms): 696 to 1,016 s each on 4 vCPUs (AMD EPYC 9755).", "single points in r²SCAN, with the search for lower states, in our DFT code, 2 runs (113 atoms): 99 to 183 s each on 8 vCPUs (AMD EPYC 9755).", "the free atom in r²SCAN, in our DFT code (1 atoms): 1,480 s on 8 vCPUs (AMD EPYC 9755).", "the free atom in r²SCAN+rVV10, in our DFT code (1 atoms): 1,393 s on 8 vCPUs (AMD EPYC 9755).", "the free atom in PBEsol, in our DFT code (1 atoms): 1,204 s on 8 vCPUs (AMD EPYC 9755).", "the free atom in HSE06, in our DFT code (1 atoms): 2,988 s on 8 vCPUs (AMD EPYC 9755).", "the free atom in DD-PBE0, in our DFT code (1 atoms): 2,319 s on 8 vCPUs (AMD EPYC 9755).", "the guest's own crystal, relaxed in r²SCAN, in our DFT code (2 atoms): 22 s on 8 vCPUs (AMD EPYC 9755).", "the guest's own crystal, relaxed in r²SCAN+rVV10, in our DFT code (2 atoms): 23 s on 8 vCPUs (AMD EPYC 9755).", "the guest's own crystal, relaxed in PBEsol, in our DFT code (2 atoms): 19 s on 8 vCPUs (AMD EPYC 9755)."]}